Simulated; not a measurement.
{"formula": "SrCaSn", "space_group": "P6_3/mmc", "property": "electric field gradients and quadrupole couplings", "method": {"name": "r²SCAN", "program": "dft", "known_error": "In our tests on 74 crystals, 83 quadrupole couplings of various elements lay typically 10% from the measured ones, and within 25% four times in five, though small ones can be far off."}, "notes": ["The gradients are for atoms at rest. Vzz is the tensor's principal value of largest size. A coupling is the size of eQVzz/h, for the isotope's tabulated quadrupole moment Q (Stone, IAEA, INDC(NDS)-0833, 2021).", "Spin–orbit coupling is left out, which can move the gradients at and beside Sn. In our tests it moved some heavy elements' by next to nothing, and Bi's in Bi₂Se₃ by over half."], "caution": "Some of these results are doubtful; see the notes after them.", "structure": {"cell": {"a": 5.464, "c": 7.738}, "sites": [["Sr", "2a", 0, 0, 0], ["Ca", "2c", "1/3", "2/3", 0.25], ["Sn", "2d", "1/3", "2/3", 0.75]], "relaxed_in": "r²SCAN", "starting_structure": "a calculated one from the Open Quantum Materials Database"}, "values": {"sites": {"Sr": {"Vzz_1e21_V_per_m2": -0.41, "asymmetry": 0.0, "isotope": "87Sr", "quadrupole_coupling_size_MHz": 3.01, "highest_NQR_line_MHz": 0.501}, "Ca": {"Vzz_1e21_V_per_m2": 2.55, "asymmetry": 0.0, "Vzz_axis": "along c", "isotope": "43Ca", "quadrupole_coupling_size_MHz": 2.52, "highest_NQR_line_MHz": 0.54}, "Sn": {"Vzz_1e21_V_per_m2": 8.07, "asymmetry": 0.0}}}, "ground_state": {"method": "r²SCAN", "program": "dft", "energy_above_hull_meV_per_atom": 66, "magnetic_order": "none"}, "notes_on_the_results": {"notes": ["At Sr and Sn, a coarser mesh of k-points may change the gradient by up to a quarter, or by 0.04 × 10²¹ V/m² where it is small.", "The remaining notes are on the crystal's structure and ground state.", "The crystal lies 66 meV per atom above another structure of this formula, a measured one (COD 1528699) in space group Pnma."]}, "run_times": {"this_property": ["r²SCAN single point with electric field gradients (6 atoms, 2,475 k-points): 11 s on 16 vCPUs (Intel Xeon).", "r²SCAN single point with electric field gradients (6 atoms, 1,296 k-points): 20 s on 4 vCPUs (Intel Xeon).", "Together these used 4.3 vCPU-minutes."]}}